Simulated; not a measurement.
{"formula": "InRuO4", "space_group": "P2_1/c", "property": "electronic permittivity and Born charges", "method": {"name": "HSE06 perturbation theory, with the ions held, on the structure from r²SCAN, in its magnetic order", "program": "dft", "known_error": "In our tests of HSE06 on 15 magnetic insulators, beside four in which it gave no value or didn't finish, the electronic permittivity was typically 6% from the measured one, and no crystal's mean error was much over 10%, except in two compounds of Eu, whose values were 20 and 51% too high, but no tested crystal had a moment on a 4d or 5d metal."}, "notes": ["The indices and the reflectance, at normal incidence, hold well below the gap and above the vibrations, and the polarisability is by Clausius and Mossotti's relation. A single permittivity is a mean over directions, and the single index and the reflectance follow from the mean electronic permittivity. The principal indices are listed lowest first, and the birefringence is their spread.", "Tensors have x along a and y in the plane of a and b, and a Born tensor is that of the atom at its site's listed position, with a row for each direction of the field. An element's sites are numbered in the structure's order.", "The structure's stability wasn't tested in HSE06.", "The remaining notes are on the crystal's structure and ground state.", "r²SCAN can choose the wrong magnetic order, or give one to a crystal that really has none."], "caution": "Some of these results are doubtful; see the notes after them.", "structure": {"cell": {"a": 5.678, "b": 4.74, "c": 5.579, "beta": 110.56}, "sites": [["In", "2a", 0, 0, 0], ["Ru", "2d", 0.5, 0, 0.5], ["O", "4e", 0.1721, 0.1656, 0.377], ["O", "4e", 0.3704, 0.7123, 0.679]], "relaxed_in": "r²SCAN", "starting_structure": "a calculated one from the Alexandria database"}, "values": {"electronic_permittivity": 7.61, "refractive_index": 2.76, "principal_refractive_indices": [2.586, 2.749, 2.928], "birefringence": 0.341, "reflectance_below_the_gap": 0.219, "electronic_polarisability_Å3_per_formula_unit": 11.5, "electronic_permittivity_tensor": [[6.7, 0, -0.13], [0, 7.56, 0], [-0.13, 0, 8.56]], "born_charges_e": [{"site": "In", "mean": 3.98, "tensor": [[4.63, 1.45, 1.08], [0.68, 3.46, -0.97], [1.04, 0.07, 3.85]]}, {"site": "Ru", "mean": 7.7, "tensor": [[6.26, -0.33, -0.75], [1.14, 7.84, 0.81], [-0.54, -0.94, 8.99]]}, {"site": "O1", "mean": -2.67, "tensor": [[-3.58, 1.15, -0.93], [1.37, -2.22, 0.13], [-0.84, 0.02, -2.2]]}, {"site": "O2", "mean": -3.17, "tensor": [[-1.86, -1.06, 0.76], [-1.01, -3.43, 2.25], [0.59, 2.17, -4.22]]}]}, "ground_state": {"method": "r²SCAN", "program": "dft", "energy_above_hull_meV_per_atom": 5, "magnetic_order": "antiferromagnetic"}, "notes_on_the_results": {"notes": ["Where the gap without exact exchange is narrow or closed, as it is here, HSE06's electronic permittivity can be far off.", "The remaining notes are on the crystal's structure and ground state.", "Without a U, the gap in r²SCAN of a compound with moments on an open d shell can be several times too narrow.", "The ground state leaves out spin–orbit coupling, which is strong on Ru, and can change or remove the moments, and with them the order and any gap."]}, "run_times": {"this_property": ["HSE06 single point (24 atoms, 32 k-points, spin-polarised): 55 s on 16 vCPUs (AMD EPYC).", "HSE06 DFPT permittivity and Born charges with their ground state (24 atoms, 32 k-points, spin-polarised): 42 min on 32 vCPUs (AMD EPYC).", "Together these used 23 vCPU-hours."]}}